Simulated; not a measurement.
{"formula": "EuH2P2O7", "space_group": "C2/c", "property": "band gap", "method": {"name": "HSE06, without phonons or spin–orbit coupling", "program": "our DFT code", "known_error": "In our tests on three rock-salt chalcogenides of divalent europium, HSE06's gap was 1 to 1.5 eV narrower than the measured one, and we have no test on its other compounds."}, "notes": ["With divalent europium this gap depends on the code: VASP's is usually about 0.3 eV narrower than our DFT code's.", "HSE06 with spin–orbit coupling isn't set up here for magnets.", "The remaining notes are on the crystal's structure and ground state.", "r²SCAN can make the volume of a compound of divalent Eu 5% too small.", "r²SCAN puts europium's filled 4f states too high, so the real gap may be much wider than r²SCAN's.", "r²SCAN can choose the wrong magnetic order, or give one to a crystal that really has none."], "caution": "The crystal's structure or ground state is in some doubt; see the notes after the results.", "values": {"band_gap_eV": 2.97, "gap_type": "direct", "valence_top_at": "Γ", "conduction_bottom_at": "Γ", "least_direct_gap_eV": 2.97, "band_gap_with_spin_orbit_eV": null}, "structure": {"cell": {"a": 7.564, "b": 8.291, "c": 10.245, "beta": 100.81}, "sites": [["Eu", "4a", 0, 0, 0], ["H", "8f", 0.2243, 0.2931, 0.1611], ["P", "8f", 0.161, 0.391, 0.6934], ["O", "4e", 0, 0.5223, 0.25], ["O", "8f", 0.0904, 0.2552, 0.6043], ["O", "8f", 0.2074, 0.1737, 0.1778], ["O", "8f", 0.2425, 0.0259, 0.8622]], "relaxed_in": "r²SCAN", "starting_structure": "a guess, made by putting other elements into another crystal's structure, and relaxing or resizing it with learned potentials"}, "ground_state": {"method": "r²SCAN", "program": "our DFT code", "energy_above_hull_meV_per_atom": 42, "band_gap_eV": 0.67, "magnetic_order": "ferromagnetic", "kind_of_order_is_decided_in_this_method": false}, "notes_on_the_results": {"notes": ["Both edges belong to the majority spin.", "The remaining notes are on the crystal's structure and ground state.", "Going by its formulas, the lowest mixture of competing phases holds more trivalent Eu than the crystal does. r²SCAN binds that ion too weakly, and so puts the crystal too low against that mixture.", "The magnetic order is undecided, since the lowest states are too close to rank with confidence.", "The gap depends on the order: in r²SCAN and on the same k-points, another state, with opposed spins and no net moment, has a gap that is 0.08 eV wider."]}, "run_times": {"this_property": ["Our DFT code, HSE06 single point with band energies (24 atoms, 30 k-points, bands at 5 k-points, spin-polarised): 81 s on 16 vCPUs (Intel Xeon)."]}}